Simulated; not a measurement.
{"formula": "SrGe2", "space_group": "P-3m1", "property": "relaxed structure and ground state", "method": {"name": "r²SCANh", "program": "dft", "in_general": "The crystal is relaxed with density functional theory in a plane-wave PAW code, using r²SCANh, a hybrid of r²SCAN with a tenth of exact exchange, with spin. DFT starts from a learned potential's guess (PET-MAD or PET-OMat) where that lies near the starting structure, and from the starting structure too where the guess goes far. A few collinear magnetic orders are tried wherever a moment survives, and the relaxation keeps the starting symmetry unless such an order lowers it. All this is at 0 K, for perfectly ordered crystals, without zero-point energy, spin–orbit coupling, a Hubbard U or long-range dispersion forces. Here r²SCAN relaxes each crystal first and searches its magnetic orders. r²SCANh then relaxes it again on a coarser k-mesh, and its energy is corrected to the usual mesh by the change that r²SCAN shows between the two. That leaves an error of about 2 meV per atom in an insulator, and up to 20 in a metal. Where both functionals give a crystal no moments and a gap of over 0.15 eV, and r²SCAN shows that the coarser mesh displaces its structure, that is corrected in the same way."}, "caution": "Some of these results are doubtful; see the notes after them.", "structure": {"cell": {"a": 4.108, "c": 5.188}, "sites": [["Sr", "1a", 0, 0, 0], ["Ge", "2d", "1/3", "2/3", 0.4046]], "relaxed_in": "r²SCANh", "starting_structure": "a measured one from the Crystallography Open Database", "before_relaxation": {"space_group": "P-3m1", "cell": {"a": 4.104, "c": 5.165}, "sites": [["Sr", "1a", 0, 0, 0], ["Ge", "2d", "1/3", "2/3", 0.406]]}}, "values": {"volume_Å3_per_atom": 25.27, "density_g_per_cm3": 5.1, "formation_energy_eV_per_atom": -0.567, "magnetic_order": "none"}, "measured": ["Measured at an unlisted temperature: a = 4.104 Å and c = 5.165 Å (Zeitschrift für Naturforschung B 34, 524, 1979; COD 7221212). That crystal was made under high pressure. The relaxed volume is 0.6% larger. In the measured cell, the relaxed fractional coordinates put every atom within 0.01 Å of its measured place."], "notes_on_the_results": {"notes": ["Relaxed SrGe₂: space group P-3m1, 3 atoms in the primitive cell, 25.27 Å³ per atom, 5.10 g/cm³", "Neighbours: Sr has 6 Ge at 3.17 Å [octahedron, angles 81 to 99°]. Ge has 3 Ge at 2.57 Å and 3 Sr at 3.17 Å.", "Formation energy: −0.567 eV per atom, from fcc Sr (space group Fm-3m, ferromagnetic in the lowest state that our search found in r²SCANh, unlike the real metal; the moments lower it by about 15 meV per atom) and Ge (space group Fd-3m).", "Magnetism: no moments.", "r²SCAN had relaxed the crystal to 25.37 Å³ per atom.", "Band gap (r²SCANh): not settled. The run ends with no gap, but an unscreened hybrid keeps a slight overlap of bands that its start had, so a gap of a few tenths of an eV isn't ruled out."]}, "run_times": {"this_calculation": ["r²SCAN single point, 5 runs (3 atoms): from 3 s (144 k-points, spin-polarised) to 10 s (3,328 k-points) on 4 vCPUs (AMD EPYC), summing to 24 s.", "r²SCAN relaxation, 2 runs (3 atoms): 4 s (288 k-points, 6 steps) and 5 s (486 k-points, 5 steps) on 4 vCPUs (AMD EPYC).", "r²SCAN relaxation (3 atoms, 3,328 k-points, 6 steps): 14 s on 16 vCPUs (AMD EPYC).", "r²SCANh relaxation (3 atoms, 288 k-points, 4 steps): 41 s on 16 vCPUs (Intel Xeon).", "r²SCAN single point with band energies, 3 runs (3 atoms, 800 k-points): from 3 s (bands at 33 k-points) to 12 s (bands at 330 k-points) on 4 vCPUs, summing to 23 s.", "r²SCAN single point with band energies (3 atoms, 800 k-points, bands at 1,211 k-points): 5 s on 16 vCPUs (AMD EPYC).", "r²SCANh single point (3 atoms, 243 k-points): 11 s on 16 vCPUs (AMD EPYC).", "r²SCANh single point with band energies (3 atoms, 243 k-points, bands at 5 k-points): 14 s on 16 vCPUs (AMD EPYC).", "Together these used 26 vCPU-minutes."]}}